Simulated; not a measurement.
{"formula": "Rb4PuO5", "space_group": "I4/m", "property": "magnetic ground state among collinear orders", "method": {"name": "r²SCAN+U (U = 1 eV on Pu)", "program": "dft", "known_error": "Our tests don't give its error for the magnetic order of a compound of Np or Pu, and it can choose the wrong order, or give one to a crystal that really has none."}, "notes": ["The moments are spins alone, and a site's is that within a sphere whose radius is about 0.4 of its atom's shortest bond.", "A label such as O2 counts that element's sites, in the structure's order.", "The values with spin–orbit coupling rest on a further run, with no atom moved and the spins started along c. All the others leave it out. A small change in an actinide's spin doesn't show that the coupling matters little.", "The moments on plutonium are the spins alone, without the orbital moment, which opposes the spin and is usually as large or larger. The real moments on plutonium, and their order, may be quite different, or they may vanish.", "With spin–orbit coupling a gap in r²SCAN+U is usually too narrow, so it needn't be nearer the real one than the gap without."], "caution": "Some of these results are doubtful; see the notes after them.", "values": {"magnetic_order": "antiferromagnetic", "kind_of_order_is_decided_in_this_method": true, "net_moment_μB_per_formula_unit": 0.0, "site_moments_μB": {"Pu": [2.1, -2.1], "O2": [0.11, -0.11]}, "with_spin_orbit": {"sizes_of_spin_moments_μB": {"Pu": 1.87}}, "without_it_on_the_same_k_points": {"sizes_of_spin_moments_μB": {"Pu": 2.1}}, "list_of_orders": [{"order": "the ground state's order (spins opposed in all of the Pu–Pu pairs at 4.44 Å and half at 7.58 Å)", "energy_meV_per_magnetic_atom": -3.9}, {"order": "parallel spins", "energy_meV_per_magnetic_atom": 0}, {"order": "spins opposed in none of the Pu–Pu pairs at 4.44 Å and half at 7.58 Å", "energy_meV_per_magnetic_atom": 0.1}, {"order": "spins opposed in none of the Pu–Pu pairs at 4.44 Å and all at 7.58 Å", "energy_meV_per_magnetic_atom": 0.1}]}, "structure": {"cell": {"a": 10.256, "c": 4.442}, "sites": [["Rb", "8h", 0.2461, 0.4012, 0], ["Pu", "2a", 0, 0, 0], ["O", "2b", 0, 0, 0.5], ["O", "8h", 0.0762, 0.1818, 0]], "relaxed_in": "r²SCAN+U (U = 1 eV on Pu)", "starting_structure": "a guess, made by putting other elements into another crystal's structure, and relaxing or resizing it with learned potentials"}, "ground_state": {"method": "r²SCAN+U", "program": "dft", "energy_above_hull_meV_per_atom": 6}, "notes_on_the_results": {"notes": ["By their coarse meshes of k-points, the list's energies can be several meV off.", "Spins are opposed in all of the Pu–Pu pairs at 4.44 Å. The spins form alternating (101) layers, 4.1 Å apart. The pairs that O bridges at over 140° are Pu–O–Pu at 4.44 Å (180°), all opposed.", "This is the lowest state found from five collinear starts. The list's distances and energies, per Pu, are from rougher runs with fewer k-points, on the structure relaxed from parallel spins. With the full k-points, and relaxed only where that promised a gain, this state lies 3.9 meV per Pu below parallel spins. Relaxing this order promised next to no gain, so its structure is the one to which the parallel start relaxed. The list leaves out the state without moments, which lies at +560.", "An order of the f orbitals shifts atoms by up to 0.01 Å, which is averaged out in the structure that is given.", "The electrons with a U may settle in several states, and this is the lowest that a search found in this cell. The orbitals with a U have less symmetry than the starting structure, and the atoms were free to follow. A run that starts from free atoms' orbitals, with high parallel spins, ends instead in a metal. That lies 26 meV per atom above the lowest state that a search of the orbitals finds, with both on a starting guess that a learned potential had relaxed and DFT hadn't."]}}